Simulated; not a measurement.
{"formula": "La6Pt5Au", "space_group": "C2/m", "property": "plasma frequency and Fermi velocity", "method": {"name": "r²SCAN", "program": "The DFT code and BoltzTraP2 26.3.1", "known_error": "In our tests on 28 metals, its plasma frequencies missed the measured ones by 13% in the median and were mostly too high, most of all in the magnets Fe and FeSn, at 1.7 and 2.6 times the measured."}, "notes": ["BoltzTraP2 interpolated the bands from 11263 irreducible k-points. The sums over the Fermi surface are at 300 K, without spin–orbit coupling. The plasma frequency is Drude's, unscreened. All electrons are taken to have one mean free path λ, which isn't calculated. Correlations that make electrons heavier are left out."], "structure": {"cell": {"a": 7.409, "b": 12.826, "c": 7.383, "beta": 109.55}, "sites": [["La", "4i", 0.2383, 0, 0.7531], ["La", "8j", 0.2414, 0.1726, 0.2432], ["Pt", "2a", 0, 0, 0], ["Pt", "4g", 0, 0.3376, 0], ["Pt", "4h", 0, 0.1674, 0.5], ["Au", "2d", 0, 0.5, 0.5]], "relaxed_in": "r²SCAN", "starting_structure": "a calculated one from the Alexandria database"}, "values": {"plasma_frequency_eV": 4.4, "rms_fermi_velocity_1e5_m_per_s": 6.28, "resistivity_times_mean_free_path_1e-16_ohm_m2": 16.9, "lowest_plasma_frequency_eV": 4.31, "highest_plasma_frequency_eV": 4.47, "resistivity_times_mean_free_path_along_best_axis_1e-16_ohm_m2": 16.6, "resistivity_times_mean_free_path_along_worst_axis_1e-16_ohm_m2": 17.4}, "ground_state": {"method": "r²SCAN", "program": "dft", "energy_above_hull_meV_per_atom": 27, "magnetic_order": "none"}, "notes_on_the_results": {"notes": ["The plasma frequency is 4.47 eV along b, 4.41 normal to the ab plane and 4.31 along a, with a root mean square of 4.40. On their own k-mesh, these sums have 0.52 states per eV and atom at the Fermi level.", "The resistivity times λ is 17.4 × 10⁻¹⁶ Ω m² at 7° from a and 16.6 across that direction, with a harmonic mean of 16.9."]}, "run_times": {"this_property": ["r²SCAN single point with band energies, 27 runs (12 atoms, 135 k-points): from 24 s (bands at 88 k-points) to 80 s (bands at 939 k-points) on 16 vCPUs (AMD EPYC), summing to 24 min.", "BoltzTraP2, band interpolation and Boltzmann transport, 4 runs (12 atoms, 7 bands): from 3 s (88 irreducible k-points) to 11 s (1,327 irreducible k-points) on 4 vCPUs (AMD EPYC), summing to 25 s.", "BoltzTraP2, band interpolation and Boltzmann transport, 2 runs (12 atoms, 7 bands): 57 s (4,069 irreducible k-points) and 6.8 min (11,263 irreducible k-points) on 32 vCPUs (AMD EPYC).", "Together these used 11 vCPU-hours."]}}